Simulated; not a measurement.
{"formula": "Li3PS4", "space_group": "Pmn2_1", "property": "dielectric response", "method": {"name": "r²SCAN perturbation theory, at 0 K", "program": "dft", "known_error": "In our tests against measurements, in r²SCAN, electronic permittivities of main-group and closed-shell compounds were typically 4% too high (65 crystals), and static ones under 20 were 4% off (85, mostly measured at room temperature)."}, "notes": ["The indices and the reflectance, at normal incidence, hold well below the gap and above the vibrations, and the polarisability is by Clausius and Mossotti's relation. A single permittivity is a mean over directions, and the single index and the reflectance follow from the mean electronic permittivity. The principal indices are listed lowest first, and the birefringence is their spread.", "Tensors have x along a and y in the plane of a and b, and a Born tensor is that of the atom at its site's listed position, with a row for each direction of the field. An element's sites are numbered in the structure's order.", "The listed frequencies are harmonic, at Γ and transverse, with each degenerate set given once. Stability away from Γ wasn't calculated.", "The static permittivity is for a cell that keeps its shape, so it leaves out any part from a piezoelectric strain.", "The remaining notes are on the crystal's structure and ground state.", "The gap in r²SCAN is typically 20 to 30% too narrow, by our tests."], "values": {"static_permittivity": 6.33, "electronic_permittivity": 3.86, "ionic_permittivity": 2.47, "refractive_index": 1.97, "principal_refractive_indices": [1.957, 1.958, 1.98], "birefringence": 0.024, "reflectance_below_the_gap": 0.106, "electronic_polarisability_Å3_per_formula_unit": 18.3, "static_permittivity_tensor": [[6.69, 0, 0], [0, 5.95, 0], [0, 0, 6.35]], "electronic_permittivity_tensor": [[3.83, 0, 0], [0, 3.83, 0], [0, 0, 3.92]], "born_charges_e": [{"site": "Li1", "mean": 1.11, "tensor": [[1.28, 0, 0], [0, 0.9, 0.07], [0, -0.23, 1.14]]}, {"site": "Li2", "mean": 1.06, "tensor": [[0.95, -0.12, -0.17], [0.18, 1.14, 0.01], [0.19, -0.11, 1.08]]}, {"site": "P", "mean": 2.73, "tensor": [[2.88, 0, 0], [0, 2.47, 0.08], [0, 0.07, 2.82]]}, {"site": "S1", "mean": -1.48, "tensor": [[-1.04, 0, 0], [0, -2.08, -0.37], [0, -0.32, -1.31]]}, {"site": "S2", "mean": -1.46, "tensor": [[-1.11, 0, 0], [0, -1.01, 0], [0, -0.02, -2.25]]}, {"site": "S3", "mean": -1.51, "tensor": [[-1.95, 0.49, -0.35], [0.35, -1.28, 0.14], [-0.35, 0.09, -1.28]]}], "infrared_active_frequencies_cm-1": [88, 102, 109, 112, 116, 172, 181, 187, 188, 231, 238, 248, 253, 259, 281, 309, 313, 334, 340, 341, 357, 360, 364, 368, 374, 381, 394, 400, 420, 447, 533, 536, 538, 553, 561], "permittivity_that_each_adds": [0.0, 0.0, 0.0, 0.02, 0.0, 0.0, 0.01, 0.0, 0.0, 0.15, 0.01, 0.0, 0.01, 0.42, 0.02, 0.06, 0.29, 0.05, 0.25, 0.07, 0.21, 0.23, 0.03, 0.01, 0.02, 0.0, 0.02, 0.14, 0.0, 0.0, 0.17, 0.13, 0.01, 0.03, 0.08], "other_optical_frequencies_cm-1": [77, 84, 157, 176, 227, 256, 339, 376, 399, 557], "highest_polar_longitudinal_frequency_cm-1": 590}, "structure": {"cell": {"a": 7.732, "b": 6.578, "c": 6.188}, "sites": [["Li", "2a", 0, 0.1467, 0], ["Li", "4b", 0.2435, 0.3162, 0.4904], ["P", "2a", 0, 0.8181, 0.4898], ["S", "2a", 0, 0.1117, 0.6001], ["S", "2a", 0, 0.8096, 0.1583], ["S", "4b", 0.2177, 0.6727, 0.5993]], "relaxed_in": "r²SCAN", "starting_structure": "a calculated one from the Materials Cloud three-dimensional crystals database, as copied in the data set Massive Atomic Diversity"}, "ground_state": {"method": "r²SCAN", "program": "dft", "energy_above_hull_meV_per_atom": 0, "magnetic_order": "none"}, "notes_on_the_results": {"notes": ["Of the 2.47 that the ions add to the mean permittivity, 0.42 comes from the vibration at 259 cm⁻¹ (kinetic energy 74% Li and 22% S), 0.29 from that at 313 cm⁻¹ (67% Li and 32% S) and 0.25 from that at 340 cm⁻¹ (80% Li and 20% S). The lowest vibration that adds 0.1 or more is at 231 cm⁻¹ (48% S, 40% Li and 12% P), and adds 0.15. The polar vibrations' mean frequency, weighted by what each adds and taken over inverse squares, is 326 cm⁻¹. That leaves out those under 231 cm⁻¹, which together add only 0.04.", "The lowest optical vibration's kinetic energy is 79% S, 11% Li and 10% P, and the highest one's 65% P and 33% S."]}, "run_times": {"this_property": ["r²SCAN DFPT Γ-point phonons, permittivity and Born charges with their ground state (16 atoms, 36 k-points, further k-points of its own for the field's response): 36 s on 16 vCPUs (AMD EPYC)."]}}